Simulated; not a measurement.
{"formula": "CsB3O5", "space_group": "P2_12_12_1", "property": "Raman spectrum", "method": {"name": "harmonic modes at Γ, from force constants, Born charges and Raman tensors by perturbation theory in r²SCAN, with Placzek's formula for a powder's areas at 532 nm and 300 K, off resonance", "program": "The DFT code, with our own scripts for the modes, their symmetries and their areas", "known_error": "In our tests on 40 insulators, half of 110 measured Raman lines were met within 1.4%, and nine in ten within 7%; the line of largest area was the one that is measured strongest in 8 of 10 crystals (whose spectra we took from memory), and no efficiency was set against a measured one."}, "notes": ["Strongest means of largest area. Widths aren't calculated, and a narrow line may stand taller.", "Only a few kinds of bond are examined in naming a mode's motion, so it may also stretch others.", "Stability away from Γ wasn't calculated.", "The remaining notes are on the crystal's structure and ground state.", "The gap in r²SCAN is typically 20 to 30% too narrow, by our tests."], "caution": "Some of these results are doubtful; see the notes after them.", "structure": {"cell": {"a": 6.047, "b": 8.48, "c": 9.599}, "sites": [["Cs", "4a", 0.0072, 0.2359, 0.1326], ["B", "4a", 0.0306, 0.9255, 0.8038], ["B", "4a", 0.071, 0.1472, 0.6445], ["B", "4a", 0.2364, 0.6275, 0.033], ["O", "4a", 0.0447, 0.7697, 0.7745], ["O", "4a", 0.0891, 0.5619, 0.944], ["O", "4a", 0.1277, 0.4804, 0.6026], ["O", "4a", 0.1682, 0.03, 0.7387], ["O", "4a", 0.2502, 0.2159, 0.5608]], "relaxed_in": "r²SCAN", "starting_structure": "a measured one from the Crystallography Open Database"}, "values": {"lines_allowed_by_symmetry": 105, "strongest_line_cm-1": 380, "strongest_line_percent_of_area": 17, "strongest_line_efficiency_1e-9_per_cm_per_sr": 12, "total_efficiency_1e-9_per_cm_per_sr": 69, "lines": [{"frequency_cm-1": 30, "symmetry": "A", "area_percent_of_strongest": null, "kinetic_energy_and_motion": "Cs 81%, O 15%"}, {"frequency_cm-1": 46, "symmetry": "A", "area_percent_of_strongest": null, "kinetic_energy_and_motion": "Cs 89%"}, {"frequency_cm-1": 46, "symmetry": "B2", "area_percent_of_strongest": null, "kinetic_energy_and_motion": "Cs 98%"}, {"frequency_cm-1": 49, "symmetry": "B3", "area_percent_of_strongest": null, "kinetic_energy_and_motion": "Cs 97%"}, {"frequency_cm-1": 58, "symmetry": "A", "area_percent_of_strongest": 21, "kinetic_energy_and_motion": "Cs 83%"}, {"frequency_cm-1": 58, "symmetry": "B1", "area_percent_of_strongest": 8, "kinetic_energy_and_motion": "Cs 89%"}, {"frequency_cm-1": 62, "symmetry": "B3", "area_percent_of_strongest": "<1", "kinetic_energy_and_motion": "Cs 99%"}, {"frequency_cm-1": 64, "symmetry": "B1", "area_percent_of_strongest": 6, "kinetic_energy_and_motion": "Cs 55%, O 33%"}, {"frequency_cm-1": 68, "symmetry": "B2", "area_percent_of_strongest": 6, "kinetic_energy_and_motion": "Cs 66%, O 25%"}, {"frequency_cm-1": 70, "symmetry": "A", "area_percent_of_strongest": 22, "kinetic_energy_and_motion": "O 61%, Cs 23%, B 16%"}, {"frequency_cm-1": 76, "symmetry": "B1", "area_percent_of_strongest": 1, "kinetic_energy_and_motion": "Cs 98%"}, {"frequency_cm-1": 79, "symmetry": "B3", "area_percent_of_strongest": 29, "kinetic_energy_and_motion": "O 55%, Cs 31%"}, {"frequency_cm-1": 80, "symmetry": "B2", "area_percent_of_strongest": 19, "kinetic_energy_and_motion": "Cs 79%, O 15%"}, {"frequency_cm-1": 93, "symmetry": "A", "area_percent_of_strongest": "<1", "kinetic_energy_and_motion": "O 61%, Cs 23%, B 16%"}, {"frequency_cm-1": 101, "symmetry": "B3", "area_percent_of_strongest": 7, "kinetic_energy_and_motion": "O 69%, Cs 18%"}, {"frequency_cm-1": 110, "symmetry": "B2", "area_percent_of_strongest": 8, "kinetic_energy_and_motion": "O 87%"}, {"frequency_cm-1": 115, "symmetry": "B1", "area_percent_of_strongest": 26, "kinetic_energy_and_motion": "O 89%"}, {"frequency_cm-1": 139, "symmetry": "A", "area_percent_of_strongest": 30, "kinetic_energy_and_motion": "O 87%"}, {"frequency_cm-1": 140, "symmetry": "B2", "area_percent_of_strongest": 1, "kinetic_energy_and_motion": "O 80%, B 20%"}, {"frequency_cm-1": 143, "symmetry": "B3", "area_percent_of_strongest": 15, "kinetic_energy_and_motion": "O 88%"}, {"frequency_cm-1": 148, "symmetry": "B2", "area_percent_of_strongest": 6, "kinetic_energy_and_motion": "O 91%"}, {"frequency_cm-1": 159, "symmetry": "A", "area_percent_of_strongest": 9, "kinetic_energy_and_motion": "O 87%"}, {"frequency_cm-1": 161, "symmetry": "B1", "area_percent_of_strongest": 2, "kinetic_energy_and_motion": "O 93%"}, {"frequency_cm-1": 186, "symmetry": "B1", "area_percent_of_strongest": "<1", "kinetic_energy_and_motion": "O 84%, B 15%"}, {"frequency_cm-1": 202, "symmetry": "B3", "area_percent_of_strongest": 2, "kinetic_energy_and_motion": "O 85%"}, {"frequency_cm-1": 209, "symmetry": "B2", "area_percent_of_strongest": 12, "kinetic_energy_and_motion": "O 86%"}, {"frequency_cm-1": 251, "symmetry": "B1", "area_percent_of_strongest": 10, "kinetic_energy_and_motion": "O 78%, B 22%"}, {"frequency_cm-1": 271, "symmetry": "A", "area_percent_of_strongest": 24, "kinetic_energy_and_motion": "O 82%, B 18%"}, {"frequency_cm-1": 286, "symmetry": "B2", "area_percent_of_strongest": 6, "kinetic_energy_and_motion": "O 80%, B 20%"}, {"frequency_cm-1": 292, "symmetry": "A", "area_percent_of_strongest": 3, "kinetic_energy_and_motion": "O 81%, B 18%"}, {"frequency_cm-1": 303, "symmetry": "B3", "area_percent_of_strongest": 2, "kinetic_energy_and_motion": "O 78%, B 22%"}, {"frequency_cm-1": 328, "symmetry": "B3", "area_percent_of_strongest": "<1", "kinetic_energy_and_motion": "O 89%"}, {"frequency_cm-1": 330, "symmetry": "B1", "area_percent_of_strongest": 2, "kinetic_energy_and_motion": "O 82%, B 18%"}, {"frequency_cm-1": 359, "symmetry": "B3", "area_percent_of_strongest": "<1", "kinetic_energy_and_motion": "O 89%"}, {"frequency_cm-1": 360, "symmetry": "B2", "area_percent_of_strongest": 3, "kinetic_energy_and_motion": "O 89%"}, {"frequency_cm-1": 380, "symmetry": "A", "area_percent_of_strongest": 100, "kinetic_energy_and_motion": "O 79%, B 21%"}, {"frequency_cm-1": 381, "symmetry": "B1", "area_percent_of_strongest": "<1", "kinetic_energy_and_motion": "O 91%"}, {"frequency_cm-1": 396, "symmetry": "A", "area_percent_of_strongest": 2, "kinetic_energy_and_motion": "O 94%"}, {"frequency_cm-1": 414, "symmetry": "B2", "area_percent_of_strongest": 2, "kinetic_energy_and_motion": "O 82%, B 18%"}, {"frequency_cm-1": 424, "symmetry": "B1", "area_percent_of_strongest": 2, "kinetic_energy_and_motion": "O 83%, B 17%"}, {"frequency_cm-1": 444, "symmetry": "B2", "area_percent_of_strongest": 4, "kinetic_energy_and_motion": "O 87%"}, {"frequency_cm-1": 447, "symmetry": "B3", "area_percent_of_strongest": 2, "kinetic_energy_and_motion": "O 88%"}, {"frequency_cm-1": 483, "symmetry": "A", "area_percent_of_strongest": 9, "kinetic_energy_and_motion": "O 76%, B 24%"}, {"frequency_cm-1": 485, "symmetry": "B1", "area_percent_of_strongest": 1, "kinetic_energy_and_motion": "O 88%"}, {"frequency_cm-1": 490, "symmetry": "B3", "area_percent_of_strongest": 1, "kinetic_energy_and_motion": "O 88%"}, {"frequency_cm-1": 532, "symmetry": "A", "area_percent_of_strongest": 2, "kinetic_energy_and_motion": "O 77%, B 23%"}, {"frequency_cm-1": 542, "symmetry": "B1", "area_percent_of_strongest": 8, "kinetic_energy_and_motion": "O 69%, B 31%"}, {"frequency_cm-1": 544, "symmetry": "B2", "area_percent_of_strongest": 2, "kinetic_energy_and_motion": "O 70%, B 30%"}, {"frequency_cm-1": 560, "symmetry": "B3", "area_percent_of_strongest": "<1", "kinetic_energy_and_motion": "O 63%, B 37%"}, {"frequency_cm-1": 571, "symmetry": "A", "area_percent_of_strongest": 3, "kinetic_energy_and_motion": "O 78%, B 22%"}, {"frequency_cm-1": 574, "symmetry": "B1", "area_percent_of_strongest": "<1", "kinetic_energy_and_motion": "O 71%, B 29%"}, {"frequency_cm-1": 585, "symmetry": "B3", "area_percent_of_strongest": "<1", "kinetic_energy_and_motion": "O 75%, B 25%"}, {"frequency_cm-1": 639, "symmetry": "B2", "area_percent_of_strongest": "<1", "kinetic_energy_and_motion": "O 55%, B 45%"}, {"frequency_cm-1": 646, "symmetry": "B3", "area_percent_of_strongest": "<1", "kinetic_energy_and_motion": "O 64%, B 36%"}, {"frequency_cm-1": 662, "symmetry": "A", "area_percent_of_strongest": 8, "kinetic_energy_and_motion": "B 54%, O 46%"}, {"frequency_cm-1": 664, "symmetry": "B2", "area_percent_of_strongest": "<1", "kinetic_energy_and_motion": "O 64%, B 36%"}, {"frequency_cm-1": 670, "symmetry": "B1", "area_percent_of_strongest": "<1", "kinetic_energy_and_motion": "B 71%, O 29%"}, {"frequency_cm-1": 693, "symmetry": "B3", "area_percent_of_strongest": "<1", "kinetic_energy_and_motion": "B 78%, O 22%"}, {"frequency_cm-1": 701, "symmetry": "A", "area_percent_of_strongest": 3, "kinetic_energy_and_motion": "B 54%, O 46%"}, {"frequency_cm-1": 711, "symmetry": "B1", "area_percent_of_strongest": "<1", "kinetic_energy_and_motion": "B 73%, O 27%"}, {"frequency_cm-1": 714, "symmetry": "B2", "area_percent_of_strongest": "<1", "kinetic_energy_and_motion": "B 62%, O 38%"}, {"frequency_cm-1": 717, "symmetry": "B3", "area_percent_of_strongest": "<1", "kinetic_energy_and_motion": "B 68%, O 32%"}, {"frequency_cm-1": 726, "symmetry": "A", "area_percent_of_strongest": 4, "kinetic_energy_and_motion": "B 67%, O 33%"}, {"frequency_cm-1": 739, "symmetry": "B2", "area_percent_of_strongest": "<1", "kinetic_energy_and_motion": "O 51%, B 49%"}, {"frequency_cm-1": 754, "symmetry": "B1", "area_percent_of_strongest": "<1", "kinetic_energy_and_motion": "O 78%, B 22%"}, {"frequency_cm-1": 758, "symmetry": "A", "area_percent_of_strongest": 70, "kinetic_energy_and_motion": "O 93%"}, {"frequency_cm-1": 761, "symmetry": "B2", "area_percent_of_strongest": 1, "kinetic_energy_and_motion": "O 86%"}, {"frequency_cm-1": 762, "symmetry": "B3", "area_percent_of_strongest": "<1", "kinetic_energy_and_motion": "O 92%"}, {"frequency_cm-1": 772, "symmetry": "B1", "area_percent_of_strongest": "<1", "kinetic_energy_and_motion": "O 77%, B 23%"}, {"frequency_cm-1": 828, "symmetry": "B3", "area_percent_of_strongest": "<1", "kinetic_energy_and_motion": "O 69%, B 31%"}, {"frequency_cm-1": 834, "symmetry": "B1", "area_percent_of_strongest": "<1", "kinetic_energy_and_motion": "O 77%, B 23%"}, {"frequency_cm-1": 862, "symmetry": "B2", "area_percent_of_strongest": 2, "kinetic_energy_and_motion": "O 62%, B 38%"}, {"frequency_cm-1": 881, "symmetry": "A", "area_percent_of_strongest": "<1", "kinetic_energy_and_motion": "B 56%, O 44%; stretches B–O"}, {"frequency_cm-1": 910, "symmetry": "B1", "area_percent_of_strongest": "<1", "kinetic_energy_and_motion": "B 63%, O 37%; stretches B–O"}, {"frequency_cm-1": 930, "symmetry": "A", "area_percent_of_strongest": "<1", "kinetic_energy_and_motion": "B 72%, O 28%; stretches B–O"}, {"frequency_cm-1": 933, "symmetry": "B3", "area_percent_of_strongest": "<1", "kinetic_energy_and_motion": "B 57%, O 43%; stretches B–O"}, {"frequency_cm-1": 935, "symmetry": "B2", "area_percent_of_strongest": "<1", "kinetic_energy_and_motion": "B 64%, O 36%; stretches B–O"}, {"frequency_cm-1": 956, "symmetry": "B1", "area_percent_of_strongest": "<1", "kinetic_energy_and_motion": "B 55%, O 45%; stretches B–O"}, {"frequency_cm-1": 962, "symmetry": "A", "area_percent_of_strongest": 10, "kinetic_energy_and_motion": "O 69%, B 31%; stretches B–O"}, {"frequency_cm-1": 966, "symmetry": "B3", "area_percent_of_strongest": "<1", "kinetic_energy_and_motion": "B 63%, O 37%; stretches B–O"}, {"frequency_cm-1": 967, "symmetry": "B2", "area_percent_of_strongest": "<1", "kinetic_energy_and_motion": "O 51%, B 49%; stretches B–O"}, {"frequency_cm-1": 993, "symmetry": "A", "area_percent_of_strongest": 20, "kinetic_energy_and_motion": "O 54%, B 46%; stretches B–O"}, {"frequency_cm-1": 1033, "symmetry": "B2", "area_percent_of_strongest": 2, "kinetic_energy_and_motion": "B 54%, O 46%; stretches B–O"}, {"frequency_cm-1": 1073, "symmetry": "B1", "area_percent_of_strongest": 1, "kinetic_energy_and_motion": "B 64%, O 36%; stretches B–O"}, {"frequency_cm-1": 1079, "symmetry": "B3", "area_percent_of_strongest": "<1", "kinetic_energy_and_motion": "O 73%, B 27%; stretches B–O"}, {"frequency_cm-1": 1087, "symmetry": "A", "area_percent_of_strongest": "<1", "kinetic_energy_and_motion": "O 73%, B 27%; stretches B–O"}, {"frequency_cm-1": 1094, "symmetry": "B2", "area_percent_of_strongest": "<1", "kinetic_energy_and_motion": "O 70%, B 30%; stretches B–O"}, {"frequency_cm-1": 1097, "symmetry": "B1", "area_percent_of_strongest": "<1", "kinetic_energy_and_motion": "O 72%, B 28%; stretches B–O"}, {"frequency_cm-1": 1111, "symmetry": "B3", "area_percent_of_strongest": "<1", "kinetic_energy_and_motion": "B 51%, O 49%; stretches B–O"}, {"frequency_cm-1": 1254, "symmetry": "A", "area_percent_of_strongest": 5, "kinetic_energy_and_motion": "B 65%, O 35%; stretches B–O"}, {"frequency_cm-1": 1264, "symmetry": "B1", "area_percent_of_strongest": "<1", "kinetic_energy_and_motion": "B 66%, O 34%; stretches B–O"}, {"frequency_cm-1": 1274, "symmetry": "B3", "area_percent_of_strongest": "<1", "kinetic_energy_and_motion": "B 66%, O 34%; stretches B–O"}, {"frequency_cm-1": 1278, "symmetry": "B2", "area_percent_of_strongest": "<1", "kinetic_energy_and_motion": "B 66%, O 34%; stretches B–O"}, {"frequency_cm-1": 1339, "symmetry": "B3", "area_percent_of_strongest": "<1", "kinetic_energy_and_motion": "B 75%, O 25%; stretches B–O"}, {"frequency_cm-1": 1344, "symmetry": "B1", "area_percent_of_strongest": "<1", "kinetic_energy_and_motion": "B 73%, O 27%; stretches B–O"}, {"frequency_cm-1": 1348, "symmetry": "B2", "area_percent_of_strongest": "<1", "kinetic_energy_and_motion": "B 71%, O 29%; stretches B–O"}, {"frequency_cm-1": 1364, "symmetry": "A", "area_percent_of_strongest": 24, "kinetic_energy_and_motion": "B 68%, O 32%; stretches B–O"}, {"frequency_cm-1": 1368, "symmetry": "A", "area_percent_of_strongest": 2, "kinetic_energy_and_motion": "B 74%, O 26%; stretches B–O"}, {"frequency_cm-1": 1381, "symmetry": "B1", "area_percent_of_strongest": "<1", "kinetic_energy_and_motion": "B 73%, O 27%; stretches B–O"}, {"frequency_cm-1": 1381, "symmetry": "B2", "area_percent_of_strongest": "<1", "kinetic_energy_and_motion": "B 78%, O 22%; stretches B–O"}, {"frequency_cm-1": 1415, "symmetry": "B3", "area_percent_of_strongest": "<1", "kinetic_energy_and_motion": "B 74%, O 26%; stretches B–O"}, {"frequency_cm-1": 1418, "symmetry": "A", "area_percent_of_strongest": 1, "kinetic_energy_and_motion": "B 80%, O 20%; stretches B–O"}, {"frequency_cm-1": 1471, "symmetry": "B3", "area_percent_of_strongest": "<1", "kinetic_energy_and_motion": "B 70%, O 30%; stretches B–O"}, {"frequency_cm-1": 1480, "symmetry": "B2", "area_percent_of_strongest": "<1", "kinetic_energy_and_motion": "B 69%, O 31%; stretches B–O"}, {"frequency_cm-1": 1521, "symmetry": "B1", "area_percent_of_strongest": "<1", "kinetic_energy_and_motion": "B 68%, O 32%; stretches B–O"}], "optical_modes_by_where_symmetry_allows_them": {"Raman": "27A", "Raman and infrared": "26B1 + 26B2 + 26B3"}, "mean_electronic_permittivity": 2.44}, "ground_state": {"method": "r²SCAN", "program": "dft", "energy_above_hull_meV_per_atom": 0, "magnetic_order": "none"}, "notes_on_the_results": {"notes": ["Its lines under 50 cm⁻¹ aren't counted among the strongest, in the shares or in the efficiencies. They lie close to the laser's own line, and their areas go nearly as the inverse square of an unsure frequency. As calculated, and in percent of the strongest line above 50 cm⁻¹, those areas are 5 at 30, 6 at 46, 4 at 46 and 8 at 49 cm⁻¹.", "The line at 758 cm⁻¹ is 70% as strong as the strongest, so the calculation's error could make them change places.", "In the vibration at 380 cm⁻¹, with the largest move of an atom taken as 0.1 Å, the first-order changes of length include 0.00 to +0.03 Å for B–O (1.35 to 1.48 Å long, and changing most at 1.48) and −0.08 to +0.03 Å for Cs–O (3.03 to 3.61 Å long, and changing most at 3.11).", "For the three strongest lines above 50 cm⁻¹, the sites with at least 15% of the kinetic energy are: O4 (45%) and O2 (19%) in the A line at 380 cm⁻¹; O3 (36%), O1 (29%) and O5 (28%) in the A line at 758 cm⁻¹; O1 (32%) and O3 (27%) in the A line at 139 cm⁻¹. An element's sites are numbered in the structure's order.", "Polar modes are given at their transverse frequencies, with only the Raman area that is scattered within about 15 cm⁻¹ of those. Their longitudinal and oblique waves scatter at other frequencies, up to 1532 cm⁻¹, and are left out of the lines, the total and the shares."]}, "run_times": {"this_property": ["r²SCAN DFPT Γ-point phonons, permittivity and Born charges with their ground state (36 atoms, 24 k-points, further k-points of its own for the field's response): 73 s on 16 vCPUs (AMD EPYC).", "r²SCAN DFPT Raman tensors and χ⁽²⁾ with their ground state (36 atoms, 12 k-points, 36-point k-mesh for the density and further k-points of its own for the field's response): 77 s on 16 vCPUs (AMD EPYC).", "Together these used 40 vCPU-minutes."]}}